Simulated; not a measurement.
{"formula": "Ca8MgPt2", "space_group": "C2/m", "property": "Bader charges", "method": {"name": "r²SCAN, with Bader's analysis of the density", "program": "our DFT code", "known_error": "In our tests on over 100 crystals, our DFT code's and VASP's mean charges of an element differed by 0.01 e in the median, and by about 0.3 e at most, in perchlorates, where our DFT code's match a calculation with all the electrons."}, "notes": ["Sites are numbered by element in the order of the structure's list, and are given only where an element's atoms differ by 0.05 e or more.", "A Bader charge is not an oxidation state: in a salt it's usually smaller, and in an alloy it also counts how the atoms share the space.", "Our own script averages the atoms' charges, and gives any maximum of the density on a bond between two like atoms of a non-metal or metalloid to those atoms.", "Electrons between the atoms, as in an electride, count as an atom's unless the density has a maximum there.", "The values leave out spin–orbit coupling."], "values": {"mean_charges_e": {"Ca": 1.12, "Mg": -2.38, "Pt": -3.31}, "charges_of_unlike_sites_e": {"Ca1": 1.16, "Ca2": 1.08, "Ca3": 1.13}, "mean_basin_volumes_Å3": {"Ca": 20.2, "Mg": 71.1, "Pt": 60.0}}, "structure": {"cell": {"a": 9.195, "b": 13.534, "c": 5.8, "beta": 102.24}, "sites": [["Ca", "4g", 0, 0.2532, 0], ["Ca", "4i", 0.387, 0, 0.2133], ["Ca", "8j", 0.1954, 0.1358, 0.5812], ["Mg", "2a", 0, 0, 0], ["Pt", "4h", 0, 0.3158, 0.5]], "relaxed_in": "r²SCAN", "starting_structure": "a calculated one from the Alexandria database"}, "ground_state": {"method": "r²SCAN", "program": "our DFT code", "energy_above_hull_meV_per_atom": 42, "magnetic_order": "none"}, "run_times": {"this_property": ["Our DFT code, r²SCAN single point with Bader charges (11 atoms, 288 k-points): 18 s on 16 vCPUs (AMD EPYC)."]}}